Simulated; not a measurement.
{"step": "Ni(EtCp)2* → Ni(EtCp)* + (EtCp)*", "covered_by": "N(CH3)2*, 4 in the cell, or 2.6 a nm²", "abbreviations": {"EtCp": "ethylcyclopentadienyl, C7H9"}, "face": "NiSi(111)", "about": "Part of a network of reactions for the thermal atomic layer deposition of NiSi on itself. The slab was cut from the crystal at rev-vdW-DF2's lattice (a = 5.156, b = 3.364, c = 5.600 Å), and is 8.2 Å thick, with its lowest 57% of atoms held and Ni and Si outermost. In rev-vdW-DF2 it had the lowest surface energy, by only 1 to 3%, of 39 endings of 9 low-index faces that aren't polar, each in its smallest cell, at chemical potentials midway between those of the film's equilibria with its two neighbouring solids. In rev-vdW-DF2's tests of this slab with Cl, CO and an adatom, a finer k-mesh than the energies' moved an energy of adsorption by up to 0.01 eV (0.8%), a wider cell (where the site was the same) by 0.009 eV (0.7%), and more held layers by 0.03 eV (2.3%), where the percentages are of those energies' mean size.", "method": "Plane-wave PAW DFT in our DFT code. rev-vdW-DF2 made the structures and vibrations, from starts that learned potentials proposed, and r²SCAN+rVV10, optB88-vdW and RPBE are single points on those structures. optB88-vdW is close kin to rev-vdW-DF2, so their agreement shows little. RPBE has no dispersion, so it binds large fragments too weakly, to the slab and to each other. A star marks what is adsorbed. Energies are electronic, with no zero-point energy unless they say so. PET-MAD ran with D3 dispersion. The slab is Ni56Si64, with its lowest 68 atoms held, in a cell of 1.54 nm² by 30 Å, with a dipole correction. Its k-mesh is 2×2 shifted for structures and 3×3 shifted for energies, which are extrapolated from a Gaussian smearing of 0.2 eV. Each energy had a search for lower electronic states. rev-vdW-DF2's also tested for a magnet, and the other methods have spin only where it found one. In a bond or a structure the slab's atoms are marked (s) and the layer's (l), and z is from the slab's highest atom under the layer alone. Atoms count as bonded within 1.22 times the sum of their covalent radii plus 0.1 Å, and hollows of different stacking aren't told apart. Wavenumbers are with the slab held still, so by the reduced mass the stretch of a bond to one of its atoms is too low, by up to about half where that atom is much the lighter. The layer is held still too, so the stretch of a heavy atom's bond to one of its light atoms can be several times too low. The layer's copies are spectators, and whatever the equation names is added to them. Every structure has that same count, which stay whole on the slab but are arranged anew, and its energy is taken against the layer alone, as its own search arranged it, which needn't be the lowest way. What is added can squeeze the spectators into the rest of a small cell, which can cost more than on a wide face at this coverage. Only a metal atom that is added, bare or in a complex, may bond to spectators, and not if one of its ligands is their like. Any other bond to one counts as another species, and so as another step. Whether such a layer would form, or last at a process's temperature, isn't tested here. Each reactant and product is at its lowest found, in a cell of its own with the whole layer. But Ni(EtCp)2* was sought by landing the free molecule, so a lower form may lie behind a barrier. A path may pass through such a form, and the values still count from the given one.", "the_layer_alone_in_rev-vdW-DF2": {"copies_by_their_bonds": {"N to 1 Si": 4}}, "search": "The learned potential PET-MAD began 32 scans, tried tops in 128 further arrangements of the spectators, and refined the lowest. DFT tried 3 of its lowest paths, and a lower one may exist. Moves between sites, of the spectators too, are taken to be faster than the step.", "known_errors": ["Against 15 barriers of small molecules on Ru, Rh, Ir and NiAl, derived from measurements (three are those of functionals that match molecular beams, one of them RPBE), the mean absolute error was 0.41 eV (46% of the mean size) in rev-vdW-DF2, 0.50 (55%) in r²SCAN+rVV10, 0.35 (39%) in optB88-vdW and 0.16 (18%) in RPBE. On average rev-vdW-DF2 put the 7 from the gas 0.56 eV (77%) too low, the 5 splittings on the surface 0.29 eV (31%) too low and the 3 recombinations 0.28 eV (22%) too high. In rev-vdW-DF2, 29 differences between them of over 0.2 eV (0.87 on average) were 58% off, and 86% had the right sign. So rev-vdW-DF2 missed our pass mark (0.2 eV and 25%, with differences under 50% off and 85% right in sign). RPBE met it. Trends between faces are barely tested. No measured case had a halogen, a precursor or a large ligand, or was on Mo or a silicide.", "In all 26 whole reactions that were checked against tabulated enthalpies (of metal halides, carbonyls and RuO₄), all four methods put the way from the gaseous precursor to the film too far uphill, by a mean 1.6 to 1.9 eV a molecule (47% to 57% of the mean size). Their spread doesn't show this error, and how it's shared among the steps is unknown.", "That check is of clean faces. Among spectators only two values were checked, water's binding among O on Ru and CO's barrier to burning among O on Rh (with 0.44 of a layer, against the measured 0.5), and the mean absolute error was 0.18 eV (20% of the mean size) in rev-vdW-DF2, 0.33 (37%) in r²SCAN+rVV10, 0.18 (21%) in optB88-vdW and 0.27 (30%) in RPBE. These are too few for a pass.", "A lower arrangement may exist. A fragment that is no step's reactant has seldom had such a start.", "Of 161 random states and tops on covered faces, a search twice as long from another seed found one lower by over 0.1 eV for 29 (18%), by 1.12 eV at most, and only a higher one for 25. It found one for 1 of the 2 that had none.", "In 14 random cases with no spin in the narrower cells, VASP's r²SCAN+rVV10 gave the saddles' heights over their two ends within 0.008 eV of this program's on average (1.0% of their mean size), and 0.04 eV at worst."], "outcome": "On the lowest proposed path DFT couldn't converge this step's saddle, so the barrier is only an estimate, which may be too high or too low. The top is no stationary point: DFT relaxed it with its reacting coordinates held where PET-MAD's path was highest, and with springs on any other bond within the adsorbate that was about to part. ", "in_rev-vdW-DF2": {"apart": {"Ni(EtCp)2*": "C to 1 Si (×2)"}, "at_the_top": {"bonds_to_the_slab_Å": {"C28–Si(s)": [1.95], "C30–Si(s)": [1.94], "C32–Si(s)": [1.96]}, "own_bonds_Å": {"C2–C6": 1.53, "Ni1–C9": 2.17, "C6–C9": 1.5, "Ni1–C10": 2.15, "C9–C10": 1.44, "Ni1–C12": 2.11, "C10–C12": 1.42, "Ni1–C14": 2.06, "C12–C14": 1.44, "Ni1–C16": 2.12, "C9–C16": 1.43, "C14–C16": 1.43, "C18–C22": 1.53, "C22–C25": 1.49, "C25–C26": 1.36, "C26–C28": 1.5, "C28–C30": 1.55, "C25–C32": 1.51, "C30–C32": 1.55}, "bader_charge_e": -1.62, "bader_charges_e": {"Ni1": 0.52, "C2": 0.03, "C6": 0.07, "C9": -0.09, "C10": -0.13, "C12": -0.12, "C14": -0.12, "C16": -0.12, "C18": 0.03, "C22": 0.05, "C25": -0.03, "C26": -0.11, "C28": -0.57, "C30": -0.58, "C32": -0.57}, "work_function_eV": {"the_layer_alone": 3.89, "with_it": 3.77}, "moment_of_the_cell_μB": 1.2, "wavenumbers_cm-1": "42i 38 59 60 72 74 85 95 117 124 145 173 195 219 227 235 251 269 308 330 341 375 404 455 465 552 577 610 613 642 649 712 731 736 757 761 776 799 809 844 859 874 881 927 964 966 984 992 1005 1006 1026 1027 1036 1046 1050 1052 1073 1105 1162 1195 1205 1211 1212 1234 1237 1250 1292 1330 1334 1336 1359 1360 1385 1400 1429 1444 1447 1448 1453 1458 1547 2871 2881 2886 2904 2937 2944 2957 2965 2974 3001 3005 3014 3015 3034 3118 3123 3133 3144", "to_the_nearest_spectators_Å": ["Ni1–H(l) 1.72", "H29–H(l) 2.14", "H20–H(l) 2.18"]}}, "notes": ["The clean face's top is no saddle.", "In RPBE the reactant lies above the free molecule at this structure, so barriers and rates from that state mean little there."], "doubts": ["The barrier to getting through the layer from the gas has no estimate here, and may be what limits this step."], "notes_on_the_results": {"doubts": ["Another path has a saddle in rev-vdW-DF2, at +0.87 eV from this top."]}, "run_times": ["a search for a fragment's layers with the learned potential PET-MAD (228 atoms): 10,190 s on 16 vCPUs (Intel Xeon).", "anneals by molecular dynamics, and relaxations with a learned potential, and not DFT (156 atoms): 132 s on one shared H100.", "relaxations with a learned potential, and not DFT (156 atoms): 4 s on one shared H100.", "rev-vdW-DF2 relaxation of a slab in our DFT code, 4 runs (156 atoms): 321 to 933 s each on 16 vCPUs (AMD EPYC, Intel Xeon).", "rev-vdW-DF2 single point on a slab in our DFT code, with a search for lower electronic states, 3 runs (156 atoms): 67 to 1,581 s each on 16 vCPUs (Intel Xeon).", "a search for a fragment's poses with the learned potential PET-MAD (153 atoms): 2,976 s on 16 vCPUs (AMD EPYC).", "a search for a step's saddles with the learned potential PET-MAD, 2 runs (153 to 189 atoms): 5,353 to 6,629 s each on 16 vCPUs (AMD EPYC).", "a search for a fragment's poses among spectators with the learned potential PET-MAD (189 atoms): 1,075 s on 16 vCPUs (Intel Xeon).", "rev-vdW-DF2 search for a saddle and its ends in our DFT code, with the learned potential PET-MAD choosing the steps (189 atoms): 17,671 s on 16 vCPUs (Intel Xeon).", "r²SCAN+rVV10 single point on a slab in our DFT code, with a search for lower electronic states (156 atoms): 455 s on 16 vCPUs (Intel Xeon).", "optB88-vdW single point on a slab in our DFT code, with a search for lower electronic states (156 atoms): 155 s on 16 vCPUs (Intel Xeon).", "RPBE single point on a slab in our DFT code, with a search for lower electronic states (156 atoms): 107 s on 16 vCPUs (Intel Xeon).", "rev-vdW-DF2 single point on a slab in our DFT code, with a search for lower electronic states (189 atoms): 452 s on 32 vCPUs (AMD EPYC).", "r²SCAN+rVV10 single point on a slab in our DFT code, with a search for lower electronic states (189 atoms): 487 s on 32 vCPUs (AMD EPYC).", "optB88-vdW single point on a slab in our DFT code, with a search for lower electronic states (189 atoms): 574 s on 32 vCPUs (AMD EPYC).", "RPBE single point on a slab in our DFT code, with a search for lower electronic states (189 atoms): 274 s on 32 vCPUs (AMD EPYC).", "rev-vdW-DF2 force constants of an adsorbate by finite differences in our DFT code, 6 runs (189 atoms): 1,975 to 3,818 s each on 16 vCPUs (AMD EPYC, Intel Xeon)."]}